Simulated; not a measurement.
{"formula": "Rb2PdBr3F", "space_group": "Amm2", "property": "relaxed structure and formation energy", "method": {"name": "r²SCAN+rVV10", "program": "dft"}, "notes": ["A learned potential took the relaxation's first steps, and DFT finished it. No distortion of lower symmetry was looked for, except any that an order of spins or orbitals brings, so the crystal may be unstable against one.", "The hull is built from a list of measured and predicted phases of these elements, in the same method. Most of those were relaxed by a learned potential and then loosely by DFT, which in a few left the potential's cell as it was.", "In our tests the cohesive energies of 22 transition metals missed by 0.4 eV per atom on average, and a compound carries its elements' errors in proportion.", "A label such as Br1 counts that element's sites, in the structure's order.", "The formation energy is relative to bcc Rb, fcc Pd (ferromagnetic in r²SCAN+rVV10, unlike the real metal; the moments lower that metal by about 10 meV per Pd atom), solid Br₂ and F₂ molecules.", "Our list of phases has no other structure of this formula, so none was compared.", "In our tests on compounds of Rh, Ir, Pd, Pt or Au with oxygen or a halogen, the gap in r²SCAN+rVV10 was typically 30 to 50% narrower than HSE06's, which may itself be too wide."], "structure": {"cell": {"a": 4.163, "b": 9.128, "c": 11.007}, "sites": [["Rb", "4d", 0, 0.2057, 0], ["Pd", "2b", 0.5, 0, 0.2457], ["Br", "2b", 0.5, 0, 0.4632], ["Br", "4e", 0.5, 0.2309, 0.7448], ["F", "2b", 0.5, 0, 0.0594]], "relaxed_in": "r²SCAN+rVV10", "before_relaxation": {"source": "a calculated one, made by putting other elements into a structure from the Materials Project or the Crystallography Open Database and relaxing it with the learned potential PET-OMat", "space_group": "Amm2", "cell": {"a": 4.383, "b": 9.603, "c": 11.181}, "sites": [["Rb", "4d", 0, 0.2109, 0], ["Pd", "2b", 0.5, 0, 0.2429], ["Br", "2b", 0.5, 0, 0.459], ["Br", "4e", 0.5, 0.2431, 0.7425], ["F", "2b", 0.5, 0, 0.0573]]}}, "values": {"formation_energy_eV_per_atom": -1.592, "energy_above_hull_meV_per_atom": 11, "cohesive_energy_eV_per_atom": 3.23, "band_gap_eV": 1.37, "gap_is_direct": true, "least_direct_gap_eV": 1.37, "density_g_per_cm3": 4.26, "volume_Å3_per_atom": 29.88, "magnetic_order": "none", "dimensions_of_bonding": 3, "is_polar": true, "nearest_neighbours_Å": {"Pd–F": 2.05, "Pd–Br": 2.39, "Rb–F": 2.88}, "neighbours": {"Rb": "2 F at 2.88 Å (93° apart) and 6 Br (2 at 3.42, 2 at 3.45 and 2 at 3.50 Å) [distorted RbF₂Br₆ cube]", "Pd": "1 F at 2.05 Å and 3 Br (1 at 2.39 and 2 at 2.46 Å) [PdFBr₃, flat, with angles of 90 and 180°]", "Br1": "1 Pd at 2.39 Å and 4 Rb at 3.42 Å", "Br2": "1 Pd at 2.46 Å and 4 Rb (2 at 3.45 and 2 at 3.50 Å)", "F": "1 Pd at 2.05 Å and 4 Rb at 2.88 Å"}, "shortest_distances_of_other_pairs_Å": {"Rb–Rb": 3.76, "Rb–Pd": 3.9}, "lowest_mixture_of_other_formulas": [{"formula": "Rb2PdBr4", "space_group": "P4/mmm", "share_of_atoms": 0.667, "formation_energy_eV_per_atom": -1.334, "structure_is_by_analogy": true}, {"formula": "Rb2PdBrF3", "space_group": "Amm2", "share_of_atoms": 0.333, "formation_energy_eV_per_atom": -2.141, "structure_is_from": "OQMD"}], "energy_above_that_mixture_meV_per_atom": 11}, "notes_on_the_results": {"notes": ["No moments survive from a start with parallel spins.", "The band gap is direct, at the zone-boundary point k = (0, 0, 1). Here k is in the reciprocal axes of the conventional cell."], "on_the_method": {"known_error": "On compounds with a large volume per atom in our tests, it missed measured formation enthalpies by 0.06 eV per atom and volumes by 1.7% on average. Its competing phases and elements may have used any of our builds. Put on one zero, their energies agreed within 0.13 meV per atom in nine of ten, but about one magnetic run in fifty ended in another state."}}, "run_times": {"relaxation_and_ground_state": ["The learned potential PET-MAD, first guess at the structure, which DFT may not use (7 atoms): 25 s on 4 vCPUs (Intel Xeon).", "r²SCAN+rVV10 single point, 2 runs (7 atoms): 18 s (192 k-points) and 35 s (48 k-points, spin-polarised) on 4 vCPUs (Intel Xeon).", "r²SCAN+rVV10 relaxation (7 atoms, 48 k-points, 6 steps): 20 s on 4 vCPUs (Intel Xeon).", "r²SCAN+rVV10 single point with band energies, 2 runs (7 atoms, 48 k-points): 10 s (bands at 27 k-points) and 11 s (bands at 76 k-points) on 4 vCPUs (Intel Xeon).", "Together these used 7.9 vCPU-minutes."]}}